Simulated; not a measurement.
{"formula": "Ag2CdSiS4", "space_group": "Pmn2_1", "property": "point defect", "of": {"defect": "S on Cd's site"}, "method": {"name": "r²SCAN supercell at one k-point, searched from several starting structures in PBEsol, corrected for its size, and set against HSE06's band edges", "program": "VASP 6.6.1, with our DFT code for the band edges and the permittivity, and pydefect 0.10.1 for the correction", "known_error": "This sort of defect wasn't checked systematically, but donors' levels deeper than 0.1 eV were 0.4 eV from measured ones on average, and anion vacancies' 0.6 eV, and localised holes were up to 0.8 eV too deep; formation energies were 0.5 eV off for Schottky and Frenkel pairs, nearly all in halides, and a like calculation of neutral oxygen vacancies was 0.8 eV off."}, "notes": ["Charges from +4 to −2 were calculated, in a supercell of 48 atoms whose images lie 9.7 Å apart. There, at one mean-value k-point, away from Γ, VASP relaxed 22 defect structures with PBEsol, and then, with r²SCAN, the best at each charge that the defect held. A relaxation stops, often at its first step in the second functional, once it is predicted to gain under 4 meV more in the first or 8 meV in the second, and that gain is counted. One that runs out of steps may have up to 50 meV left. The size correction (after Kumagai and Oba) uses a static permittivity of 8.1 to 9.3 by axis.", "The remaining notes are on the crystal's structure and ground state.", "r²SCAN puts Cu's and Ag's filled d levels too high, so such a compound's gap is typically 0.6 to 1.1 eV too narrow, and can close."], "caution": "Some of these results are doubtful; see the notes after them.", "values": {"host_band_gap_eV": 2.2, "stable_charges": null, "transition_levels": [{"charges": "0/-1", "above_valence_band_eV": null, "below_conduction_band_eV": null}, {"charges": "-1/-2", "above_valence_band_eV": 1.36, "below_conduction_band_eV": 0.84, "kind": "hole localised at the defect"}], "formation_energy_with_fermi_level_at_valence_band_top_eV": {"0": 1.42, "-1": 2.48, "-2": 3.83}, "formation_energy_with_fermi_level_in_mid_gap_eV": 1.37, "growth_for_these_energies": {"favours_the_defect": "most", "chemical_potentials_from_elements_at_0_K_eV": {"S": 0.0, "Cd": -1.78}, "in_equilibrium_with": ["elemental S", "solid SiS₂ from the Materials Project", "solid Ag₁₀Si₃S₁₁ from the Materials Project"]}, "opposite_growth": {"chemical_potentials_from_elements_at_0_K_eV": {"S": -0.67, "Cd": -1.0}, "in_equilibrium_with": ["elemental Ag", "solid SiS₂ from the Materials Project", "solid Cd₂SiS₄ from Alexandria"], "adds_to_formation_energy_eV": 1.44}, "unpaired_electrons": {"0": 0, "-1": 1, "-2": 0}, "capture_of_a_carrier": {"charge_before": -1, "captures": "electron", "zero_phonon_line_eV": 0.85, "relaxation_energy_eV": 0.54, "mean_phonon_energy_meV": 31, "huang_rhys_factor": null, "classical_barrier_to_nonradiative_capture_eV": 0.04, "emission_peak_if_radiative_eV": null, "emission_width_at_300_K_eV": null}}, "structure": {"cell": {"a": 7.649, "b": 7.043, "c": 6.607}, "sites": [["Ag", "4b", 0.2397, 0.1732, 0], ["Cd", "2a", 0, 0.3631, 0.4813], ["Si", "2a", 0, 0.6766, 0.9833], ["S", "2a", 0, 0.3945, 0.8677], ["S", "2a", 0, 0.6814, 0.3056], ["S", "4b", 0.2263, 0.828, 0.8799]], "relaxed_in": "r²SCAN", "starting_structure": "a calculated one from the Materials Cloud three-dimensional crystals database, as copied in the data set Massive Atomic Diversity"}, "ground_state": {"method": "r²SCAN", "program": "our DFT code", "energy_above_hull_meV_per_atom": 0, "magnetic_order": "none"}, "notes_on_the_results": {"notes": ["Aligned by the mean electrostatic potential, HSE06's valence-band top lies 0.50 eV below r²SCAN's, and its conduction-band bottom 0.20 eV above r²SCAN's, whose gap is 1.51 eV with the supercell's settings. Unless it is said below, a deep level stays put while those edges move, so its depth changes by that edge's shift.", "The level (0/−1) isn't settled, since if the localised hole comes out too deep, it comes out too near the valence band. The crossing (0/−2) doesn't depend on that, and lies 1.20 eV above the valence-band top. At the level (−1/−2) the hole is localised on and around one S (one with 1 S neighbour). Its energy is taken from the orbital that it empties, in the distorted cell with that orbital filled, since r²SCAN would spread it out, and moves with the valence-band top from r²SCAN to HSE06. It isn't known whether the defect can turn positive.", "At a charge of 0, it has 2 S at 2.07 Å, where Cd had 4 S at 2.53 to 2.58 Å, and lies 0.9 Å off the site. At a charge of −2, it has 1 S at 2.09 Å and 1 Ag at 2.51 Å, where Cd had 4 S at 2.53 to 2.58 Å, and lies 1.9 Å off the site, and one S atom has moved 1.2 Å away from the defect's site. At a charge of −1 the defect has the localised hole. 42% of its orbital is on one S, with 18% on another S and 18% on one Ag nearby. The first S's bond to S, of 2.09 Å, shortens by 0.09 Å.", "At a charge of +2 it or the atoms near it can rearrange, but the best such structure that was found seems to miss being stable by 0.37 eV (which isn't settled) where it comes nearest: it has 3 S at 2.00 to 2.68 Å, where Cd had 4 S at 2.53 to 2.58 Å, and lies 0.3 Å off the site.", "At a charge of −1 the defect can capture an electron from the conduction-band bottom, which frees 0.85 eV. The atoms then move, by 12.5 amu^½ Å in mass-weighted distance, and give 0.54 eV to phonons, so the emission peaks at 0.30 eV. Of that relaxation, 0.19 eV is the correction for the cell's size, mostly for the ions' polarisation beyond it. The motion and its forces are only those within the cell. By the forces that set off that motion, the phonons' mean energy is 31 meV, and so the Huang–Rhys factor is 17. That makes the band 0.31 eV wide at half its height in the cold, and 0.42 eV at 300 K. The two states' parabolas cross 0.04 eV up, which is the classical barrier to capture without light. Any error in HSE06's gap passes into these energies. Stiff modes rule the phonons' mean energy, and far softer ones the atoms' motion, so that Huang–Rhys factor can't be trusted. By these energies so much of what the capture frees goes to phonons that it would hardly give light, so its peak and width are only for information. In our tests in GaN, this method's emission peaks were 0.15 to 0.9 eV too low.", "This method gives each carrier all of its band edge's move from r²SCAN to HSE06, or none of it, though a carrier may really take a part. Carriers that several atoms near the defect share are given none, which may leave the calculated state too low at a charge of +2. Carriers in a wide orbital are given all of it, which raises the calculated state by 0.5 eV at a charge of +1, and may be too much. So the energy at a charge of +2 or +1 turns on that, and isn't settled. That leaves the list of stable charges unsettled.", "The charge +1 would be stable if its energy weren't taken to move with the valence-band top from r²SCAN to HSE06. In our runs HSE06 gave about two thirds of such defects a positive charge, so any level near that band may be wrong, and +1 may be stable.", "These numbers aren't settled, and are only for information. The charges that came out stable are 0, −1 and −2. With the Fermi level at the valence-band top, the formation energy came out at 1.79 eV at a charge of +2 and 1.67 eV at +1. Counted from the valence-band top, the runs put the level (0/−1) at 1.05 eV.", "With the Fermi level less than 0.29 eV below the conduction-band bottom its energy is below zero, so it would form until it had pushed the Fermi level back.", "The charge −1 is stable by only 0.15 eV, which is within this method's error, so it may not be stable at all. Places off the site weren't searched at a charge of +4, and so small an ion may lie lower at one. Only the nearest neighbours are listed, so longer bonds may be left out."]}, "run_times": {"this_property": ["Our DFT code, r²SCAN single point (16 atoms, 36 k-points): 16 s on 4 vCPUs (AMD EPYC).", "Our DFT code, HSE06 single point (16 atoms, 36 k-points): 73 s on 16 vCPUs (AMD EPYC).", "Our DFT code, r²SCAN single point with band energies (16 atoms, 54 k-points, bands at 4 k-points): 20 s on 4 vCPUs (AMD EPYC).", "Our DFT code, r²SCAN DFPT Γ-point phonons, permittivity and Born charges with their ground state (16 atoms, 48 k-points, further k-points of its own for the field's response): 98 s on 16 vCPUs (AMD EPYC).", "pydefect, finite-size charge corrections, 28 runs: 2 to 3 s each on 4 vCPUs, summing to 59 s.", "Its runs, timed or not, include those on the perfect crystal, and any on an element, but not those behind its hull of competing phases."]}}